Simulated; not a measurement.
{"formula": "Ni5GaAl2", "space_group": "Cmmm", "property": "Bader charges", "method": {"name": "r²SCAN, with Bader's analysis of the density", "program": "our DFT code", "known_error": "In our tests on over 100 crystals, our DFT code's and VASP's mean charges of an element differed by 0.01 e in the median, and by about 0.3 e at most, in perchlorates, where our DFT code's match a calculation with all the electrons."}, "notes": ["Sites are numbered by element in the order of the structure's list, and are given only where an element's atoms differ by 0.05 e or more.", "A Bader charge is not an oxidation state: in a salt it's usually smaller, and in an alloy it also counts how the atoms share the space.", "Our own script averages the atoms' charges, and gives any maximum of the density on a bond between two like atoms of a non-metal or metalloid to those atoms.", "Electrons between the atoms, as in an electride, count as an atom's unless the density has a maximum there."], "values": {"mean_charges_e": {"Ni": -0.81, "Ga": 0.13, "Al": 1.97}, "charges_of_unlike_sites_e": {"Ni1": -0.79, "Ni2": -0.8, "Ni3": -0.84}, "mean_basin_volumes_Å3": {"Ni": 13.6, "Ga": 12.1, "Al": 5.4}}, "structure": {"cell": {"a": 6.645, "b": 7.404, "c": 3.698}, "sites": [["Ni", "2a", 0, 0, 0], ["Ni", "4e", 0.25, 0.25, 0], ["Ni", "4h", 0.2738, 0, 0.5], ["Ga", "2b", 0.5, 0, 0], ["Al", "4j", 0, 0.2203, 0.5]], "relaxed_in": "r²SCAN", "starting_structure": "a calculated one from the Open Quantum Materials Database"}, "ground_state": {"method": "r²SCAN", "program": "our DFT code", "energy_above_hull_meV_per_atom": 0, "magnetic_order": "none"}, "run_times": {"this_property": ["Our DFT code, r²SCAN single point with Bader charges (8 atoms, 1,000 k-points): 42 s on 4 vCPUs (AMD EPYC)."]}}